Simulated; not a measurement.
{"formula": "Mg2CdSb2", "space_group": "P3m1", "property": "electric field gradients and quadrupole couplings", "method": {"name": "r²SCAN+rVV10", "program": "dft", "known_error": "These runs use's own PAW data, which differ from the ground state's."}, "notes": ["The gradients are for atoms at rest. Vzz is the tensor's principal value of largest size. A coupling is the size of eQVzz/h, for the isotope's tabulated quadrupole moment Q (Stone, IAEA, INDC(NDS)-0833, 2021). A site's number counts its element's sites in the structure's order.", "Spin–orbit coupling is left out, which can move the gradients at and beside Sb. In our tests it moved some heavy elements' by next to nothing, and Bi's in Bi₂Se₃ by over half.", "The remaining notes are on the crystal's structure and ground state.", "With spin–orbit coupling a gap in r²SCAN+rVV10 is usually too narrow, so it needn't be nearer the real one than the gap without."], "caution": "The crystal's structure or ground state is in some doubt; see the notes after the results.", "values": {"sites": {"Mg1": {"Vzz_1e21_V_per_m2": -0.103, "asymmetry": 0.0, "isotope": "25Mg", "quadrupole_coupling_size_MHz": 0.496, "highest_NQR_line_MHz": 0.149}, "Mg2": {"Vzz_1e21_V_per_m2": 0.24, "asymmetry": 0.0, "isotope": "25Mg", "quadrupole_coupling_size_MHz": 1.16, "highest_NQR_line_MHz": 0.347}, "Cd": {"Vzz_1e21_V_per_m2": 0.23, "asymmetry": 0.0}, "Sb1": {"Vzz_1e21_V_per_m2": -0.84, "asymmetry": 0.0, "Vzz_axis": "along c (towards a neighbouring Mg)", "isotope": "121Sb", "quadrupole_coupling_size_MHz": 11.0, "highest_NQR_line_MHz": 3.31}, "Sb2": {"Vzz_1e21_V_per_m2": 13.9, "asymmetry": 0.0, "Vzz_axis": "along c (towards a neighbouring Cd)", "isotope": "121Sb", "quadrupole_coupling_size_MHz": 183, "highest_NQR_line_MHz": 54.9}}}, "structure": {"cell": {"a": 4.539, "c": 7.304}, "sites": [["Mg", "1a", 0, 0, 0], ["Mg", "1b", "1/3", "2/3", 0.3679], ["Cd", "1c", "2/3", "1/3", 0.7516], ["Sb", "1a", 0, 0, 0.5951], ["Sb", "1c", "2/3", "1/3", 0.1526]], "relaxed_in": "r²SCAN+rVV10", "starting_structure": "a calculated one, made by putting other elements into a structure from the Materials Project or the Crystallography Open Database and relaxing it with the learned potential PET-OMat"}, "ground_state": {"method": "r²SCAN+rVV10", "program": "dft", "energy_above_hull_meV_per_atom": 10, "magnetic_order": "none"}, "notes_on_the_results": {"notes": ["By Löwdin's projections in the DFT code, Sb1's p orbital along the axis of Vzz holds 1.58 electrons, and the two across it 1.59 each on average; Sb2's p orbital along the axis of Vzz holds 1.52 electrons, and the two across it 1.67 each on average. These counts move charge from anions to cations, so they compare only between sites with like neighbours, and to about 0.03 electron. In our tests an imbalance of under 0.2 electron followed the gradient poorly.", "The remaining notes are on the crystal's structure and ground state.", "In r²SCAN+rVV10, a gap as narrow as this crystal's is often half the real one, or less."]}, "run_times": {"this_property": ["r²SCAN+rVV10 single point with electric field gradients (5 atoms, 3,564 k-points): 2.4 min on 4 vCPUs (Intel Xeon).", "r²SCAN+rVV10 single point with electric field gradients on a coarser k-mesh as a check (5 atoms, 1,728 k-points): 41 s on 4 vCPUs (Intel Xeon).", "r²SCAN+rVV10 single point (5 atoms, 320 k-points): 18 s on 4 vCPUs (Intel Xeon).", "Together these used 14 vCPU-minutes."]}}